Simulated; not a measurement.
{"formula": "InSn3Se4", "space_group": "P4/mmm", "property": "Bader charges", "method": {"name": "r²SCAN+rVV10, with Bader's analysis of the density", "program": "our DFT code", "known_error": "In our tests on over 100 crystals, our DFT code's and VASP's mean charges of an element differed by 0.01 e in the median, and by about 0.3 e at most, in perchlorates, where our DFT code's match a calculation with all the electrons."}, "notes": ["A Bader charge is not an oxidation state: in a salt it's usually smaller, and in an alloy it also counts how the atoms share the space.", "Our own script averages the atoms' charges, and gives any maximum of the density on a bond between two like atoms of a non-metal or metalloid to those atoms.", "Electrons between the atoms, as in an electride, count as an atom's unless the density has a maximum there.", "The values leave out spin–orbit coupling."], "structure": {"cell": {"a": 4.199, "c": 11.952}, "sites": [["In", "1a", 0, 0, 0], ["Sn", "1b", 0, 0, 0.5], ["Sn", "2h", 0.5, 0.5, 0.2494], ["Se", "1c", 0.5, 0.5, 0], ["Se", "1d", 0.5, 0.5, 0.5], ["Se", "2g", 0, 0, 0.2482]], "relaxed_in": "r²SCAN+rVV10", "starting_structure": "a calculated one from the Alexandria database"}, "values": {"mean_charges_e": {"In": 0.86, "Sn": 0.92, "Se": -0.9}, "mean_basin_volumes_Å3": {"In": 21.9, "Sn": 23.2, "Se": 29.8}}, "ground_state": {"method": "r²SCAN+rVV10", "program": "our DFT code", "energy_above_hull_meV_per_atom": 65, "magnetic_order": "none"}, "notes_on_the_results": {"notes": ["The remaining notes are on the crystal's structure and ground state.", "The crystal's relaxation began in space group P4mm with 8 atoms in the primitive cell, and ended within 0.03 Å of the higher symmetry of space group P4/mmm."]}, "run_times": {"this_property": ["Our DFT code, r²SCAN+rVV10 single point with Bader charges (8 atoms, 432 k-points): 62 s on 4 vCPUs (Intel Xeon)."]}}